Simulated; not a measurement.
{"title": "On bare α-MoO₃(010), TaF₅ hands one F to one Mo atom, while the rest of it bonds to an O atom", "sort": "barrier of a ligand's transfer to an oxide", "process": "A model of a step in thermal atomic layer etching. Materials and reagents are varied systematically, so this pair needn't be a known or workable etch.", "equation": "O* + TaF₅ → O–TaF₄* + F*", "notation": "A star marks what is bound to the surface. Each gas is the one written molecule, though some would condense or form dimers, as those of Al and Ga do strongly.", "surface": "bare α-MoO₃(010). The reacting atom is one of the top Mo atoms, chosen for its low coordination. It starts with 6 O as neighbours. Only paths that hand the ligand to that atom were searched.", "series": [{"series": "On oxides, TaF₅ hands one F to a metal atom, while the rest of it bonds to an O atom", "what_changes": "the surface", "here": "bare α-MoO₃(010)"}, {"series": "On bare α-MoO₃(010), a reagent hands one F to one Mo atom, while the rest of it bonds to an O atom", "what_changes": "the reagent", "here": "TaF₅"}, {"series": "On bare α-MoO₃(010), MF₅ hands one F to one Mo atom, while the rest of it bonds to an O atom", "what_changes": "the central atom M", "here": "Ta"}], "method": {"slab": "The slab was cut from the bulk crystal, with one double layer of octahedra, of which the lower Mo and two in three of their O are held. For this record DFT relaxed all but the 27 held atoms of the slab's 72 (Mo₁₈O₅₄), in a periodic cell of 11.04 by 11.71 Å at 90° (1.29 nm²) that is 22.5 Å high.", "dft": "Plane-wave PAW DFT, with a cutoff of 570 eV (around which the plane waves fade out), the Γ point alone, Gaussian smearing of 0.02 eV and a dipole correction. Each gas is one molecule in a box, at the same cutoff. Structures were converged on r²SCAN+rVV10's own forces, to 0.03 eV/Å unless a doubt says otherwise, by our optimiser, in which a learned potential only chooses the next point. Each energy is then a single point with a search for lower electronic states, magnetic ones included. The values in HSE06-D3(BJ), rev-vdW-DF2, RPBE and ωB97M-V are such single points on r²SCAN+rVV10's structures, and not those methods' own minima or saddles. RPBE has no dispersion term, so can put a state that dispersion binds, as it does a large adsorbed molecule, far too high.", "search": "Paths were searched with the potential PET-MAD (PET-MAD-S 1.6, learned from r²SCAN without spin), with D3(BJ) added. From 40 choices of reacting atoms it relaxed 224 poses with the bonds half made, tried to climb from 34 of them to saddles, and drove the bonds from 52 other starts, and found 30 paths, repeats included. The choices were of these sorts: Ta goes to a terminal O of the same Mo atom; Ta goes to a bridging O of the same Mo atom; Ta goes to a terminal O that isn't bonded to that Mo atom; Ta goes to a bridging O that isn't bonded to that Mo atom. One of the lowest paths was then tried in DFT. A lower path, or another reaction altogether, may exist. Any barrier between the gas and the path's start wasn't searched for in DFT.", "zero_point_terms": "They are harmonic, from the vibrations of 13 atoms at and around the reacting bonds, with all the others held.", "warnings": "The optimiser's points go through the program's interface for dynamics, which can warn of a trajectory's energy whenever the search jumps to an unrelated structure. A real change of electronic state at a given structure shows against its single point, and is then listed as a doubt."}, "known_errors": ["This sort of step hasn't been checked against measurements on surfaces.", "A search with twice the effort and another seed led DFT to a highest saddle or a product over 0.1 eV lower in 8 of 28 repeated cases (by up to 1.19 eV), and to another sort of outcome in 3. On bare oxides alone, it found a lower one in 4 of 7. A finer k-mesh changed 14 cases' energies by 0.003 eV on average (0.4% of their mean size), and by at most 0.01.", "Molecules and crystals passed our check of the changes between like cases, against measured or tabulated enthalpies, which include the vibrations that these energies lack. r²SCAN+rVV10's mean errors, with their shares of the enthalpies' mean size, were 0.17 eV (5%) for 19 sublimations of halides, 0.10 eV (9%) for 13 gaseous dimers and adducts, 0.31 eV (33%) for 9 gas reactions that each exchange two to four F for Cl (half of it from InF₃ alone) and 0.33 eV (35%) for 4 reactions that form gaseous acetylacetonates. In the first two groups its values mostly lie above the enthalpies. On r²SCAN+rVV10's structures the four shares were 4, 8, 50 and 52% in HSE06-D3(BJ); 11, 10, 39 and 46% in rev-vdW-DF2; 43, 42, 41 and 53% in RPBE; 4, 5, 35 and 24% in ωB97M-V.", "Energies are electronic ones, extrapolated to no smearing, with no zero-point, thermal or entropy terms and no spin–orbit coupling. They hold for this slab and coverage, and the slab's size wasn't varied for this case.", "Products in which the halogen has also taken the site of one of the surface's O weren't sought, so the series leave out the few that turned up. "], "doubts": ["The face's indices are those of the setting Pbnm. The slab is one sheet, which is too thin for a step that removes Mo.", "Some of these results are doubtful; see the notes after them."], "reacting_bonds": {"site_and_mechanism": "Ta goes to a terminal O of the same Mo atom", "bonds_to_form": ["F75–Mo55", "Ta73–O64"], "bonds_to_break": ["Ta73–F75"], "bonds_free_to_break_or_stay": ["O64–Mo55"]}, "outcome": "No saddle was found, and the barrier is unknown. The atoms were dragged into the product's bonding, and fell out of it when they were let go.", "values": [{"quantity": "barrier", "definition": "No saddle was found, in r²SCAN+rVV10. The other methods didn't test that.", "eV": null}, {"quantity": "adsorption energy", "definition": "The energy of the path's start less that of the reactants apart. It's negative where the gas binds. That state is a chemically bound adduct, with Ta73–O64 formed. Only places near the reacting sites were searched.", "eV": {"r²SCAN+rVV10": -0.8, "HSE06-D3(BJ)": -0.69, "rev-vdW-DF2": -0.55, "RPBE": 0.21, "ωB97M-V": -0.76}, "agreement": "The slab's 4 methods with dispersion agree on the sign, and span 0.25 eV, or 31% of r²SCAN+rVV10's value. RPBE, without dispersion, has the opposite sign to r²SCAN+rVV10.", "zero_point_term_to_add_eV": {"r²SCAN+rVV10": 0.03}}, {"quantity": "reaction energy to the lowest product found", "definition": "The same equation's energy, to the lowest product of a separate search over sites and conformers, which a learned potential proposed and DFT relaxed. No path to that product was calculated. This case's series take this value. Its route or site: Ta goes to a terminal O that isn't bonded to that Mo atom. In it Mo55 is bonded to O64, O46, F75, O43 and O48; O67 is bonded to Mo58 and Ta73; Ta73 is bonded to F77, F74, F78, F76, O67 and O70; F75 is bonded to Mo55.", "eV": {"r²SCAN+rVV10": -0.29, "HSE06-D3(BJ)": -0.28, "rev-vdW-DF2": -0.03, "RPBE": 0.85, "ωB97M-V": -0.06}, "agreement": "The slab's 4 methods with dispersion agree on the sign, and span 0.26 eV, or 90% of r²SCAN+rVV10's value. RPBE, without dispersion, has the opposite sign to r²SCAN+rVV10."}], "notes": ["HSE06-D3(BJ)'s values are less sure, since the program warned of the surface before the step and the path's start (dispersion reference change).", "D3's coefficients for Mo switch near these structures, by a step of about 0.15 eV for each such atom, so HSE06-D3(BJ)'s values, and any that build on them, are less sure."], "states": {"about": "All of these are r²SCAN+rVV10's, unless a key names another method. An atom's number is its place in the cell, and a bonded neighbour is any atom within about 1.3 times the sum of the covalent radii, which at a saddle can be a mere contact. Energies count from the surface before the step, with any arriving gas far away. A slab's gap and edges are those of the whole thin slab at its k-points, surface states and underside included, so they aren't the material's own. Where a molecule has no bound empty level, its LUMO is a state of its box. The dipole is the whole cell's, and is positive where its positive end is on top.", "in_order": [{"state": "the surface before the step", "is": "a minimum", "lengths_Å": {"O64–Mo55": 1.67}, "bonded_neighbours_Å": {"Mo55": "O64 1.67, O46 1.75, O37 1.93, O43 1.94, O48 2.18, O28 2.40", "O64": "Mo55 1.67"}, "bader_charges_e": {"Mo55": 2.8, "O64": -0.71}, "gap_eV": {"r²SCAN+rVV10": 2.68, "HSE06-D3(BJ)": 3.66}, "band_edges_from_the_vacuum_eV": {"r²SCAN+rVV10": {"highest_filled": -9.24, "lowest_empty": -6.57}, "HSE06-D3(BJ)": {"highest_filled": -9.99, "lowest_empty": -6.33}}, "dipole_e_Å": 0.03}, {"state": "the arriving gas", "is": "a molecule of TaF₅", "lengths_Å": {"Ta73–F75": 1.84}, "bonded_neighbours_Å": {"Ta73": "F77 1.84, F74 1.84, F75 1.84, F76 1.88, F78 1.88", "F75": "Ta73 1.84"}, "bader_charges_e": {"Ta73": 3.21, "F75": -0.63}, "homo_lumo_gap_eV": {"r²SCAN+rVV10": 7.47, "HSE06-D3(BJ)": 9.0}}, {"state": "the path's start", "is": "a minimum", "energy_eV": -0.8, "lengths_Å": {"F75–Mo55": 3.37, "Ta73–O64": 2.25, "Ta73–F75": 1.9, "O64–Mo55": 1.71}, "bonded_neighbours_Å": {"Mo55": "O64 1.71, O46 1.73, O43 1.91, O37 1.91, O48 2.17, O28 2.32", "O64": "Mo55 1.71, Ta73 2.25", "Ta73": "F77 1.84, F74 1.87, F76 1.87, F78 1.90, F75 1.90, O64 2.25", "F75": "Ta73 1.90"}, "bader_charges_e": {"Mo55": 2.85, "O64": -0.87, "Ta73": 3.23, "F75": -0.69, "sum over the atoms from the gas": -0.06}, "gap_eV": {"r²SCAN+rVV10": 2.66, "HSE06-D3(BJ)": 3.64}, "dipole_e_Å": -0.26}, {"state": "the path's end", "is": "no minimum, but the point to which the atoms were dragged", "energy_eV": 0.07, "lengths_Å": {"F75–Mo55": 2.02, "Ta73–O64": 1.97, "Ta73–F75": 2.68, "O64–Mo55": 1.84}}]}, "structures": {"about": "Positions in Å of the reacting groups and the atoms that hold them, with the vacuum along +z. The minima and saddles are r²SCAN+rVV10's. The slab is periodic in its plane, so two bonded atoms may be printed a cell apart.", "the path's start": "O28 0.91 0.01 8.22; O37 2.75 -0.01 10.04; O43 -0.92 -0.02 10.03; O46 0.91 1.99 10.41; O48 0.91 -1.90 10.26; Mo55 0.91 0.26 10.52; O64 0.91 -0.02 12.21; Ta73 1.06 1.13 14.13; F74 -0.22 -0.10 14.70; F75 2.32 2.03 13.02; F76 2.39 -0.13 14.48; F77 1.19 2.20 15.62; F78 -0.32 2.04 13.20"}, "notes_on_the_results": {"doubts": ["The program warned of the lowest product in HSE06-D3(BJ) (dispersion reference change)."]}, "run_times": ["search for a molecule's low forms with the learned potential OrbMol-v2 (6 atoms): 13 s on 8 vCPUs (AMD EPYC).", "search for the step's paths with the learned potential PET-MAD and D3(BJ) (78 atoms): 10,333 s on 16 vCPUs (AMD EPYC).", "r²SCAN+rVV10 relaxation, with the learned potential PET-MAD choosing the steps, 10 runs (72 to 78 atoms): 46 to 1,170 s each on 16 vCPUs (AMD EPYC, Intel Xeon).", "r²SCAN+rVV10 single point, with a search for lower electronic states, 12 runs (72 to 78 atoms): 56 to 237 s each on 16 vCPUs (AMD EPYC, Intel Xeon, Intel Xeon 6975P-C).", "r²SCAN+rVV10 relaxation of a molecule in the DFT code, with the learned potential PET-MAD choosing the steps (6 atoms): 30 s on 8 vCPUs (Intel Xeon).", "r²SCAN+rVV10 single point of a molecule in the DFT code, with a search for lower electronic states (6 atoms): 41 s on 8 vCPUs (Intel Xeon).", "r²SCAN+rVV10 search for saddles and their ends in the DFT code, with the learned potential PET-MAD choosing the steps (78 atoms): 2,599 s on 16 vCPUs (AMD EPYC).", "search for the lowest product with the learned potential PET-MAD and D3(BJ) (78 atoms): 544 s on 16 vCPUs (AMD EPYC).", "rev-vdW-DF2 single point, with a search for lower electronic states, 3 runs (72 to 78 atoms): 42 to 49 s each on 16 vCPUs (AMD EPYC, Intel Xeon).", "RPBE single point, with a search for lower electronic states, 3 runs (72 to 78 atoms): 26 to 39 s each on 16 vCPUs (AMD EPYC, Intel Xeon).", "HSE06-D3(BJ) single point, with a search for lower electronic states, 2 runs (78 atoms): 17 s each on one H100.", "ωB97M-V single point, with a search for lower electronic states, 3 runs (72 to 78 atoms): 29 to 45 s each on one H100.", "rev-vdW-DF2 single point of a molecule in the DFT code, with a search for lower electronic states (6 atoms): 22 s on 8 vCPUs (AMD EPYC).", "RPBE single point of a molecule in the DFT code, with a search for lower electronic states (6 atoms): 16 s on 8 vCPUs (AMD EPYC).", "HSE06-D3(BJ) single point of a molecule in the DFT code, with a search for lower electronic states (6 atoms): 29 s on 8 vCPUs (AMD EPYC).", "ωB97M-V single point of a molecule in the DFT code, with a search for lower electronic states (6 atoms): 51 s on 8 vCPUs (AMD EPYC).", "HSE06-D3(BJ) single point, with a search for lower electronic states (72 atoms): 15 s on one H200.", "r²SCAN+rVV10 force constants by finite differences in the DFT code (6 atoms): 146 s on 8 vCPUs (AMD EPYC).", "r²SCAN+rVV10 force constants by finite differences in the DFT code, 2 runs (72 to 78 atoms): 285 to 673 s each on 16 vCPUs (AMD EPYC)."]}